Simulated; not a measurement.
{"formula": "Zr2CoPdZn", "space_group": "P2_1/m", "property": "magnetic moments under pressure", "method": {"name": "r²SCAN, from cells of slightly less and more volume with the shape and atoms relaxed, at 0 K", "program": "dft", "known_error": "In our tests of r²SCAN on three strongly magnetic metals, the net moment's fall with pressure was within 12% of the measured one in two of them, but three times too small in YFe₂, and in 29 crystals whose d ln m/d ln V was 1 or more, another meta-GGA found no magnetic order in half, and typically differed by a factor of two in the rest."}, "notes": ["The remaining notes are on the crystal's structure and ground state.", "r²SCAN puts the magnetic metals Cr, Fe and Co too low in energy beside many of their compounds, so one that has been made can seem unstable, most of all where that element is among its competing phases."], "caution": "The crystal's structure or ground state is in some doubt; see the notes after the results.", "values": {"log_moment_slope_with_log_volume": null, "hydrostatic_bulk_modulus_GPa": 126}, "structure": {"cell": {"a": 6.301, "b": 4.021, "c": 7.112, "beta": 109.89}, "sites": [["Zr", "2e", 0.0291, 0.25, 0.2156], ["Zr", "2e", 0.6432, 0.25, 0.388], ["Co", "2e", 0.091, 0.25, 0.6049], ["Pd", "2e", 0.6799, 0.25, 0.8036], ["Zn", "2e", 0.3459, 0.25, 0.949]], "relaxed_in": "r²SCAN", "starting_structure": "a calculated one from the Alexandria database"}, "ground_state": {"method": "r²SCAN", "program": "dft", "energy_above_hull_meV_per_atom": 69, "magnetic_order": "antiferromagnetic", "kind_of_order_is_decided_in_this_method": false}, "notes_on_the_results": {"notes": ["With 0.5% less and more volume (steps of 0.005 in ln V), and the shape and atoms relaxed, in the same magnetic order, the pressure changes by +0.637 and −0.624 GPa, which is a bulk modulus of 126 GPa. Each 1% of volume changes a by 0.46%, b by 0.27% and c by 0.28%, and the angles too.", "The usual steps of 2%, with a looser tolerance on the forces, were set aside, since a cell's spin density had fallen by over half, or doubled. That may be the crystal's own response, in which case these results hold only for small changes of volume, or it may be numerical, as where a run ends in a higher electronic state.", "The three cells that give the values were all relaxed in the DFT code. The run times, inputs and messages also cover those of the larger steps.", "The remaining notes are on the crystal's structure and ground state.", "The magnetic order is undecided, since the lowest states are too close to rank with confidence. DFT often gives a metal weak moments that the real one lacks, so this one's may not be real."]}, "run_times": {"this_property": ["r²SCAN relaxation in a fixed cell, 8 runs (20 atoms, 280 k-points, spin-polarised): from 93 s (4 steps) to 3.7 min (2 steps) on 16 vCPUs, summing to 22 min.", "r²SCAN relaxation in a fixed cell, 3 runs (20 atoms, 280 k-points, spin-polarised, 2 steps): 2.0 to 5.9 min each on 16 vCPUs (Intel Xeon), summing to 10 min.", "Together these used 8.6 vCPU-hours."]}}